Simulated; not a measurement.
{"formula": "BaCaZnSe3", "space_group": "Cmcm", "property": "relaxed structure and formation energy", "method": {"name": "r²SCAN+rVV10", "program": "dft", "known_error": "On compounds with a large volume per atom in our tests, it missed measured formation enthalpies by 0.06 eV per atom and volumes by 1.7% on average. Its competing phases and elements may have used one too. Put on one zero, their energies agreed within 0.13 meV per atom in nine of ten, but about one magnetic run in fifty ended in another state."}, "notes": ["A learned potential took the relaxation's first steps, and DFT finished it. No distortion of lower symmetry was looked for, except any that an order of spins or orbitals brings, so the crystal may be unstable against one.", "The hull is built from a list of measured and predicted phases of these elements, in the same method. Most of those were relaxed by a learned potential and then loosely by DFT, which in a few left the potential's cell as it was.", "A label such as Se1 counts that element's sites, in the structure's order.", "The formation energy is relative to bcc Ba, fcc Ca, hcp Zn and trigonal Se.", "Our list of phases has no other structure of this formula, so none was compared.", "The gap in r²SCAN+rVV10 is typically 20 to 30% too narrow, by our tests."], "structure": {"cell": {"a": 4.223, "b": 14.039, "c": 10.925}, "sites": [["Ba", "4c", 0, 0.2533, 0.25], ["Ca", "4a", 0, 0, 0], ["Zn", "4c", 0, 0.5368, 0.25], ["Se", "4c", 0, 0.9331, 0.25], ["Se", "8f", 0, 0.3629, 0.5689]], "relaxed_in": "r²SCAN+rVV10", "before_relaxation": {"source": "a calculated one from the Open Quantum Materials Database", "space_group": "Cmcm", "cell": {"a": 4.27, "b": 14.278, "c": 11.104}, "sites": [["Ba", "4c", 0, 0.2509, 0.25], ["Ca", "4a", 0, 0, 0], ["Zn", "4c", 0, 0.5348, 0.25], ["Se", "4c", 0, 0.9309, 0.25], ["Se", "8f", 0, 0.3647, 0.5703]]}}, "values": {"formation_energy_eV_per_atom": -1.846, "energy_above_hull_meV_per_atom": 16, "cohesive_energy_eV_per_atom": 4.22, "band_gap_eV": 2.2, "gap_is_direct": false, "least_direct_gap_eV": 2.4, "density_g_per_cm3": 4.92, "volume_Å3_per_atom": 26.99, "magnetic_order": "none", "dimensions_of_bonding": 3, "is_polar": false, "nearest_neighbours_Å": {"Zn–Se": 2.43, "Ca–Se": 2.89, "Ba–Se": 3.29}, "neighbours": {"Ba": "8 Se (2 at 3.29, 4 at 3.32 and 2 at 3.81 Å) and 2 Zn at 3.70 Å [1 more Se at 4.50 Å]", "Ca": "6 Se (2 at 2.89 and 4 at 2.95 Å) [CaSe₆ octahedron]", "Zn": "4 Se (2 at 2.43 and 2 at 2.56 Å) [ZnSe₄ tetrahedron]", "Se1": "2 Zn at 2.56 Å (111° apart), 2 Ca at 2.89 Å and 2 Ba at 3.29 Å", "Se2": "1 Zn at 2.43 Å, 2 Ca at 2.95 Å and 3 Ba (2 at 3.32 and 1 at 3.81 Å)"}, "shortest_distances_of_other_pairs_Å": {"Ca–Zn": 3.49}, "lowest_mixture_of_other_formulas": [{"formula": "Ba2ZnSe3", "space_group": "Pnma", "share_of_atoms": 0.5, "formation_energy_eV_per_atom": -1.89, "structure_is_from": "the Materials Project"}, {"formula": "CaSe", "space_group": "Fm-3m", "share_of_atoms": 0.333, "formation_energy_eV_per_atom": -2.337, "structure_is_from": "the Materials Project"}, {"formula": "ZnSe", "space_group": "F-43m", "share_of_atoms": 0.167, "formation_energy_eV_per_atom": -0.828, "structure_is_from": "the Materials Project"}], "energy_above_that_mixture_meV_per_atom": 16}, "notes_on_the_results": {"notes": ["Through its 8 Se, Ba shares faces with 2 Ba, edges with 4 Ba, 6 Ca and 3 Zn, and corners with 4 Ca and 4 Zn. Through its 6 Se, Ca shares edges with 6 Ba, 2 Ca and 4 Zn, and corners with 4 Ba and 2 Ca (Ca–Se–Ca 142°). Through its 4 Se, Zn shares edges with 3 Ba and 4 Ca, and corners with 4 Ba and 2 Zn (Zn–Se–Zn 111°).", "No moments survive from a start with parallel spins.", "The band gap is indirect, from Γ to the zone-boundary point k = (0, 1, 0). The least direct gap lies at the zone-boundary point k = (0, 1, 0). Here k is in the reciprocal axes of the conventional cell."]}, "run_times": {"relaxation_and_ground_state": ["The learned potential PET-MAD, first guess at the structure, which DFT may not use (12 atoms): 13 s on 4 vCPUs (Intel Xeon).", "r²SCAN+rVV10 single point, 2 runs (12 atoms): 28 s (144 k-points) and 30 s (40 k-points, spin-polarised) on 4 vCPUs (AMD EPYC).", "r²SCAN+rVV10 relaxation (12 atoms, 40 k-points, 6 steps): 14 s on 16 vCPUs (AMD EPYC).", "r²SCAN+rVV10 single point with band energies (12 atoms, 48 k-points, bands at 52 k-points): 10 s on 16 vCPUs (AMD EPYC).", "r²SCAN+rVV10 single point with band energies (12 atoms, 48 k-points, bands at 8 k-points): 19 s on 4 vCPUs (AMD EPYC).", "Together these used 12 vCPU-minutes."]}}